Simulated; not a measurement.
{"series": "Permittivity and gap: perovskite ATiO₃ with 6 Sn for Ti in 8 formula units, with its cations in a quasi-random order, stress-free", "what_changes": "A", "about": "These values are gathered from the members' own records, and the series may have further members that aren't given here. A pair of members is compared in the methods that have both. The methods disagree on it if two put it in opposite orders, each by more than any stated margin, and it's otherwise too close to tell if one is within that margin. Signs are counted likewise. A percentage is null where the mean size is within the margin. Agreement between methods doesn't show that they're right.", "quantities": [{"quantity": "1000 over the mean static permittivity", "methods_and_checks": [{"for": ["Ba"], "about": "DFT in VASP at 0 K, in small ordered cells, from structures that the learned potential PET-MAD proposed. Each functional has its own relaxations. A ferroelectric cell's permittivity is that of one frozen domain. So a dopant or strain that makes it more polar can lower it here, and yet raise it at room temperature, by bringing the Curie point nearer. No such permittivity has a check against measurements. Of the checks against measurements that bear on such cells, r²SCAN+rVV10 passed 2 and missed 1, as the members' records say. It missed the check of changes with doping and alloying. A doped cell is one arrangement in one shape of cell, either of which can decide the sign of a change."}, {"for": ["Ca"], "about": "DFT in VASP at 0 K, in small ordered cells, from structures that the learned potential PET-MAD proposed. Each functional has its own relaxations. A ferroelectric cell's permittivity is that of one frozen domain. So a dopant or strain that makes it more polar can lower it here, and yet raise it at room temperature, by bringing the Curie point nearer. No such permittivity has a check against measurements. Of the checks against measurements that bear on such cells, r²SCAN+rVV10 passed 2 and missed 1, as the members' records say. It missed the check of changes with doping and alloying. A doped cell is one arrangement in one shape of cell, either of which can decide the sign of a change. Undoped CaTiO₃'s permittivity in r²SCAN+rVV10 is about 290 to 590 along its axes, against a measured 170 at room temperature (quoted by Železný and others)."}, {"for": ["Sr"], "about": "DFT in VASP at 0 K, in small ordered cells, from structures that the learned potential PET-MAD proposed. Each functional has its own relaxations. A ferroelectric cell's permittivity is that of one frozen domain. So a dopant or strain that makes it more polar can lower it here, and yet raise it at room temperature, by bringing the Curie point nearer. No such permittivity has a check against measurements. Of the checks against measurements that bear on such cells, r²SCAN+rVV10 passed 2 and missed 1, as the members' records say. It missed the check of changes with doping and alloying. A doped cell is one arrangement in one shape of cell, either of which can decide the sign of a change. Undoped SrTiO₃ is slightly ferroelectric here in r²SCAN+rVV10 and PBEsol, but not in the LDA, so a change that undoes this can raise its permittivity. The real crystal isn't polar even when cold, because of its ions' quantum motion, which is left out here."}], "members": [{"member": "Ba", "note": "As the cell repeats, its remaining Ti atoms form endless rows of sites under 4 Å apart. By formal charges, its ions' shifts give a polarisation in µC/cm² of 6.2 in r²SCAN+rVV10, 6.5 in PBEsol and 5.9 in the LDA.", "r²SCAN+rVV10": 43.2, "PBEsol": 36.9, "LDA": 39.9}, {"member": "Ca", "note": "As the cell repeats, its remaining Ti atoms form endless rows of sites under 4 Å apart. By formal charges, its ions' shifts give a polarisation in µC/cm² of 4.6 in r²SCAN+rVV10, 5.1 in PBEsol and 3.8 in the LDA.", "r²SCAN+rVV10": 45.8, "PBEsol": 42.4, "LDA": 41.5}, {"member": "Sr", "note": "As the cell repeats, its remaining Ti atoms form endless rows of sites under 4 Å apart. By formal charges, its ions' shifts give a polarisation in µC/cm² of 4.6 in r²SCAN+rVV10, 5 in PBEsol and 4 in the LDA.", "r²SCAN+rVV10": 43.5, "PBEsol": 41.8, "LDA": 42.6}], "agreement": {"margin": 0.5, "all methods": {"on_each_member's_sign": {"agree": 3, "disagree": 0}, "on_each_pair's_order": {"agree": 1, "disagree": 1, "too_close_to_tell": 1}}, "PBEsol against r²SCAN+rVV10": {"on_each_member's_sign": {"agree": 3, "disagree": 0}, "on_each_pair's_order": {"agree": 2, "disagree": 0, "too_close_to_tell": 1}, "mean_difference": -3.8, "mean_absolute_difference_as_percent_of_the_mean_size": 8.6, "mean_absolute_difference_in_changes_between_members_as_percent_of_their_mean_size": 176.9}, "LDA against r²SCAN+rVV10": {"on_each_member's_sign": {"agree": 3, "disagree": 0}, "on_each_pair's_order": {"agree": 1, "disagree": 1, "too_close_to_tell": 1}, "mean_difference": -2.83, "mean_absolute_difference_as_percent_of_the_mean_size": 6.4, "mean_absolute_difference_in_changes_between_members_as_percent_of_their_mean_size": 130.8}}}, {"quantity": "the permittivity between fields of ±1 MV/cm along the most polarisable axis", "methods_and_checks": ["DFT in VASP at 0 K, in small ordered cells, from structures that the learned potential PET-MAD proposed. Each functional has its own relaxations. For such cells it has no check against measurements. A doped cell is one arrangement in one shape of cell, either of which can decide the sign of a change."], "members": [{"member": "Ba", "note": "As the cell repeats, its remaining Ti atoms form endless rows of sites under 4 Å apart.", "r²SCAN+rVV10": 25.1, "PBEsol": 29.4, "LDA": 26.6}, {"member": "Ca", "note": "As the cell repeats, its remaining Ti atoms form endless rows of sites under 4 Å apart.", "r²SCAN+rVV10": 26.8, "PBEsol": 28.5, "LDA": 38.4}, {"member": "Sr", "note": "As the cell repeats, its remaining Ti atoms form endless rows of sites under 4 Å apart.", "r²SCAN+rVV10": 23.6, "PBEsol": 25.2, "LDA": 23.3}], "agreement": {"margin": 0.8, "all methods": {"on_each_member's_sign": {"agree": 3, "disagree": 0}, "on_each_pair's_order": {"agree": 2, "disagree": 1}}, "PBEsol against r²SCAN+rVV10": {"on_each_member's_sign": {"agree": 3, "disagree": 0}, "on_each_pair's_order": {"agree": 2, "disagree": 1}, "mean_difference": 2.53, "mean_absolute_difference_as_percent_of_the_mean_size": 10.1, "mean_absolute_difference_in_changes_between_members_as_percent_of_their_mean_size": 84.4}, "LDA against r²SCAN+rVV10": {"on_each_member's_sign": {"agree": 3, "disagree": 0}, "on_each_pair's_order": {"agree": 3, "disagree": 0}, "mean_difference": 4.27, "mean_absolute_difference_as_percent_of_the_mean_size": 17.7, "mean_absolute_difference_in_changes_between_members_as_percent_of_their_mean_size": 371.9}}}, {"quantity": "the gap, in eV", "methods_and_checks": ["DFT in VASP at 0 K, in small ordered cells, from structures that the learned potential PET-MAD proposed. Each functional has its own relaxations, but for the hybrids and any G₀W₀, which are on the r²SCAN+rVV10 structures. Of the checks against measurements that bear on such cells, HSE06 passed 1 and missed none, as the members' records say. A doped cell is one arrangement in one shape of cell, either of which can decide the sign of a change."], "members": [{"member": "Ba", "note": "As the cell repeats, its remaining Ti atoms form endless rows of sites under 4 Å apart.", "r²SCAN+rVV10": 2.58, "PBEsol": 1.89, "LDA": 2.17, "HSE06": 3.57, "dielectric-dependent hybrid": 3.84}, {"member": "Ca", "note": "As the cell repeats, its remaining Ti atoms form endless rows of sites under 4 Å apart.", "r²SCAN+rVV10": 3.69, "PBEsol": 3.01, "LDA": 3.23, "HSE06": 4.73, "dielectric-dependent hybrid": 5.16}, {"member": "Sr", "note": "As the cell repeats, its remaining Ti atoms form endless rows of sites under 4 Å apart.", "r²SCAN+rVV10": 3.32, "PBEsol": 2.61, "LDA": 2.87, "HSE06": 4.32, "dielectric-dependent hybrid": 4.73}], "agreement": {"margin": 0.02, "all methods": {"on_each_member's_sign": {"agree": 3, "disagree": 0}, "on_each_pair's_order": {"agree": 3, "disagree": 0}}, "PBEsol against r²SCAN+rVV10": {"on_each_member's_sign": {"agree": 3, "disagree": 0}, "on_each_pair's_order": {"agree": 3, "disagree": 0}, "mean_difference": -0.693, "mean_absolute_difference_as_percent_of_the_mean_size": 21.7, "mean_absolute_difference_in_changes_between_members_as_percent_of_their_mean_size": 2.7}, "LDA against r²SCAN+rVV10": {"on_each_member's_sign": {"agree": 3, "disagree": 0}, "on_each_pair's_order": {"agree": 3, "disagree": 0}, "mean_difference": -0.44, "mean_absolute_difference_as_percent_of_the_mean_size": 13.8, "mean_absolute_difference_in_changes_between_members_as_percent_of_their_mean_size": 4.5}, "HSE06 against r²SCAN+rVV10": {"on_each_member's_sign": {"agree": 3, "disagree": 0}, "on_each_pair's_order": {"agree": 3, "disagree": 0}, "mean_difference": 1.01, "mean_absolute_difference_as_percent_of_the_mean_size": 31.6, "mean_absolute_difference_in_changes_between_members_as_percent_of_their_mean_size": 4.5}, "dielectric-dependent hybrid against r²SCAN+rVV10": {"on_each_member's_sign": {"agree": 3, "disagree": 0}, "on_each_pair's_order": {"agree": 3, "disagree": 0}, "mean_difference": 1.38, "mean_absolute_difference_as_percent_of_the_mean_size": 43.2, "mean_absolute_difference_in_changes_between_members_as_percent_of_their_mean_size": 18.9}}}]}